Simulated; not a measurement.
{"formula": "SrPd5Si3", "space_group": "Cmcm", "property": "orbital make-up of the electronic states", "method": {"name": "r²SCAN, with Löwdin's projections of the states", "program": "our DFT code", "known_error": "In our tests on 61 crystals, our DFT code and VASP agreed within 0.05 eV on a centre and 1 point on a share nine times in ten, but another choice of orbitals often changes a share by 10 to 60% of itself, and typically moves a centre by 0.1 eV, or by 0.3 for an early metal's d and 0.7 for a metal's p."}, "notes": ["Our DFT code projects the states on free atoms' orbitals, made orthogonal by Löwdin's method, and our own script averages over energy, so counts and shares are approximate.", "A shell's centre is the mean energy of the middle 80% of its filled states, over all its element's atoms, and its marks are the means around their 10% and 90% points. Its count includes its share of the bonds, so a formally empty shell has one too.", "Energies are from the Fermi level, and states are counted down to −12 eV, or −17 for Si 3p. A shell may have gaps between its marks, so its centre is a mean and needn't be a level. Weight in a distant band can pull a mark far out, and the centre too.", "Densities of states are of both spins, and are converged to about 5%, except beside narrow peaks and in dips. Those at the Fermi level are averaged over about 0.1 eV, so beside a steep edge they take in its tail.", "The rest of the states lies in shells that aren't named, such as most elements' outer s, or in no orbital, as between the atoms. Most metals' empty p shells aren't projected on, so their neighbours' counts and shares take in part of that weight.", "The empty d shell of Sr is projected on for the shares, and not for the counts.", "The d shell of Sr is wide enough to take in part of the neighbours' states, so its weight at the Fermi level can be too high."], "values": {"filled_shells": {"Pd 4d": {"electrons_per_atom": 9.3, "centre_eV": -3.69, "lower_mark_eV": -5.8, "upper_mark_eV": -1.9}, "Si 3p": {"electrons_per_atom": 2.9, "centre_eV": -3.64, "lower_mark_eV": -6.2, "upper_mark_eV": -0.6}}, "states_at_the_fermi_level_per_eV_per_atom": 0.36, "mean_states_per_eV_per_atom_in_ranges_from_the_fermi_level": {"−1.5 to 0 eV": 0.43, "−0.3 to 0 eV": 0.4, "0 to 0.3 eV": 0.29, "0 to 1.5 eV": 0.34}, "shares_at_the_fermi_level_percent": {"Si 3p": 42, "Pd 4d": 34, "Sr 4d": 11, "the rest": 14}, "states_at_the_fermi_level_per_eV_per_atom_of_its_element": {"Sr 4d": 0.35, "Pd 4d": 0.22, "Si 3p": 0.45}}, "structure": {"cell": {"a": 3.935, "b": 12.506, "c": 12.678}, "sites": [["Sr", "4c", 0, 0.157, 0.25], ["Pd", "4a", 0, 0, 0], ["Pd", "8f", 0, 0.2041, 0.5716], ["Pd", "8f", 0, 0.4463, 0.1447], ["Si", "4c", 0, 0.8877, 0.25], ["Si", "8f", 0, 0.3855, 0.5356]], "relaxed_in": "r²SCAN", "starting_structure": "a calculated one from the Alexandria database"}, "ground_state": {"method": "r²SCAN", "program": "our DFT code", "energy_above_hull_meV_per_atom": 14, "magnetic_order": "none"}, "notes_on_the_results": {"notes": ["Within 1.5 eV of the Fermi level the density of states, per eV and atom and averaged over about 0.1 eV, is highest (0.68) at the lower end of that range. Within 1.5 eV of the Fermi level it is lowest (0.28) at +0.25 eV."]}, "run_times": {"this_property": ["Our DFT code, r²SCAN single point with density of states, 2 runs (18 atoms, 300 k-points, 1,944-point k-mesh for the density of states): 97 s to 1.8 min each on 16 vCPUs (AMD EPYC).", "Of these, the runs added for the analysis of the shells (methods run: r²SCAN) used 26 vCPU-minutes.", "Of these, the runs added for the analysis of the Fermi level (methods run: r²SCAN) used 29 vCPU-minutes.", "A calculation may also rest on runs that weren't added for it."]}}